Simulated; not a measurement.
{"formula": "TlAgMnBr4", "space_group": "P2_1/m", "property": "Bader charges", "method": {"name": "r²SCAN+U+rVV10 (U = 1.7 eV on Mn), with Bader's analysis of the density", "program": "our DFT code", "known_error": "In our tests on over 100 crystals, our DFT code's and VASP's mean charges of an element differed by 0.01 e in the median, and by about 0.3 e at most, in perchlorates, where our DFT code's match a calculation with all the electrons."}, "notes": ["Sites are numbered by element in the order of the structure's list, and are given only where an element's atoms differ by 0.05 e or more.", "A Bader charge is not an oxidation state: in a salt it's usually smaller, and in an alloy it also counts how the atoms share the space.", "Our own script averages the atoms' charges, and gives any maximum of the density on a bond between two like atoms of a non-metal or metalloid to those atoms.", "The values leave out spin–orbit coupling.", "The remaining notes are on the crystal's structure and ground state.", "In our tests on five chlorides and bromides, the gap in r²SCAN with a U was up to 1.5 eV too narrow.", "With spin–orbit coupling a gap in r²SCAN+U+rVV10 is usually too narrow, so it needn't be nearer the real one than the gap without.", "r²SCAN+U+rVV10 can choose the wrong magnetic order, or give one to a crystal that really has none."], "caution": "The crystal's structure or ground state is in some doubt; see the notes after the results.", "structure": {"cell": {"a": 6.507, "b": 7.354, "c": 8.937, "beta": 104.37}, "sites": [["Tl", "2e", 0.2127, 0.25, 0.0467], ["Ag", "2e", 0.1718, 0.25, 0.5256], ["Mn", "2e", 0.7656, 0.25, 0.6734], ["Br", "2e", 0.5145, 0.25, 0.4136], ["Br", "2e", 0.6338, 0.25, 0.9113], ["Br", "4f", 0.0447, -0.0014, 0.7198]], "relaxed_in": "r²SCAN+U+rVV10 (U = 1.7 eV on Mn)", "starting_structure": "a calculated one from the Alexandria database"}, "values": {"mean_charges_e": {"Tl": 0.73, "Ag": 0.5, "Mn": 1.29, "Br": -0.63}, "charges_of_unlike_sites_e": {"Br1": -0.62, "Br2": -0.68, "Br3": -0.61}, "mean_basin_volumes_Å3": {"Tl": 31.7, "Ag": 21.4, "Mn": 14.1, "Br": 35.0}}, "ground_state": {"method": "r²SCAN+U+rVV10", "program": "our DFT code", "energy_above_hull_meV_per_atom": 71, "magnetic_order": "antiferromagnetic"}, "notes_on_the_results": {"notes": ["The remaining notes are on the crystal's structure and ground state.", "In rougher runs, whose k-points may differ, another magnetic order lies only 1.7 meV per Mn above the one that is given, and has a gap in r²SCAN+U+rVV10 that is about 0.3 eV wider."]}, "run_times": {"this_property": ["Our DFT code, r²SCAN+U+rVV10 single point with Bader charges (14 atoms, 90 k-points, spin-polarised): 95 s on 16 vCPUs (Intel Xeon)."]}}